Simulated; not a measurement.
{"formula": "Sr6Au2NS", "space_group": "P2_1/c", "property": "electric field gradients and quadrupole couplings", "method": {"name": "r²SCAN+rVV10", "program": "dft", "known_error": "These runs use's own PAW data, which differ from the ground state's."}, "notes": ["The gradients are for atoms at rest. Vzz is the tensor's principal value of largest size. A coupling is the size of eQVzz/h, for the isotope's tabulated quadrupole moment Q (Stone, IAEA, INDC(NDS)-0833, 2021). A site's number counts its element's sites in the structure's order.", "Spin–orbit coupling is left out, which can move the gradients at and beside Au. In our tests it moved some heavy elements' by next to nothing, and Bi's in Bi₂Se₃ by over half."], "caution": "Some of these results are doubtful; see the notes after them.", "structure": {"cell": {"a": 7.248, "b": 7.848, "c": 12.705, "beta": 123.99}, "sites": [["Sr", "4e", 0.1288, 0.0283, 0.2343], ["Sr", "4e", 0.2258, 0.7109, 0.0545], ["Sr", "4e", 0.3467, 0.1783, 0.0514], ["Au", "4e", 0.2871, 0.0854, 0.7505], ["N", "2a", 0, 0, 0], ["S", "2d", 0.5, 0, 0.5]], "relaxed_in": "r²SCAN+rVV10", "starting_structure": "a calculated one from the Alexandria database"}, "values": {"sites": {"Sr1": {"Vzz_1e21_V_per_m2": -11.9, "asymmetry": 0.24, "isotope": "87Sr", "quadrupole_coupling_size_MHz": 88.1, "highest_NQR_line_MHz": 14.6}, "Sr2": {"Vzz_1e21_V_per_m2": -11.3, "asymmetry": 0.13, "isotope": "87Sr", "quadrupole_coupling_size_MHz": 83.0, "highest_NQR_line_MHz": 13.8}, "Sr3": {"Vzz_1e21_V_per_m2": -11.0, "asymmetry": 0.13, "isotope": "87Sr", "quadrupole_coupling_size_MHz": 81.5, "highest_NQR_line_MHz": 13.6}, "Au": {"Vzz_1e21_V_per_m2": -14.3, "asymmetry": 0.76, "Vzz_axis": "at 81° to its shortest bond (to Sr)", "isotope": "197Au", "quadrupole_coupling_size_MHz": 190, "highest_NQR_line_MHz": 104}, "N": {"Vzz_1e21_V_per_m2": -0.63, "asymmetry": 0.9, "isotope": "14N", "quadrupole_coupling_size_MHz": 0.311, "highest_NQR_line_MHz": 0.303}, "S": {"Vzz_1e21_V_per_m2": -0.71, "asymmetry": 0.34, "isotope": "33S", "quadrupole_coupling_size_MHz": 1.19, "highest_NQR_line_MHz": 0.608}}}, "ground_state": {"method": "r²SCAN+rVV10", "program": "dft", "energy_above_hull_meV_per_atom": 95, "magnetic_order": "none"}, "notes_on_the_results": {"notes": ["By Löwdin's projections in the DFT code, Au's d orbitals hold 9.70 electrons, and dxy + dx²−y² − (dxz + dyz)/2 − dz² is 0.00, with z along the axis of Vzz. These counts move charge from anions to cations, so they compare only between sites with like neighbours, and to about 0.03 electron. A positive imbalance makes Vzz more positive, but uneven p orbitals, which aren't counted, often outweigh it.", "The gradient at Au is less sure than the known error says. Those of linear gold(I) were 11 to 38% too small, and those of square-planar gold(III) up to 1.9 mm/s off, most of all where the measured one is near zero.", "At Sr1, Sr2, Sr3, N and S, a coarser mesh of k-points may change the gradient by up to a quarter, or by 0.04 × 10²¹ V/m² where it is small.", "Where the asymmetry is near 1, Vzz's sign and axis say little."]}, "run_times": {"this_property": ["r²SCAN+rVV10 single point with electric field gradients (20 atoms, 336 k-points): 57 s on 16 vCPUs (Intel Xeon).", "r²SCAN+rVV10 single point with electric field gradients on a coarser k-mesh as a check (20 atoms, 160 k-points): 4.3 min on 4 vCPUs (Intel Xeon).", "r²SCAN+rVV10 single point (20 atoms, 160 k-points): 48 s on 16 vCPUs (Intel Xeon).", "Together these used 45 vCPU-minutes."]}}